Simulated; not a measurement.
{"material": "NbIr₃ on ZnO(000-1)", "family": "contacts to zinc oxide and gallium oxide", "design": {"semiconductor": "ZnO", "face": "(000-1)", "contact": "NbIr3"}, "name": "NbIr₃ on ZnO(000-1)", "semiconductor": "ZnO", "semiconductor_face": "(000-1)", "contact": "NbIr3", "contact_structure": "relaxed from COD 1538111", "contact_space_group": "Pm-3m", "spin": "none, so any magnetic order is left out", "terminating_element": null, "segregated_element": null, "method": "Periodic cells of alternating semiconductor and contact, each with two interfaces and its own orientation of the contact, which takes the strain. The learned potential PET-MAD chose each cell's endings and arrangement. Our DFT code then relaxed all but the semiconductor's middle in r²SCAN (PAW, 480 eV). A barrier joins r²SCAN's Fermi level to the bulk's HSE06 band edges through the electrostatic potential in that middle, with spin–orbit coupling in the valence edge. It is the named face's, and the interface energy is the mean of that face's and the opposite one's. The interface energy is against the bulk semiconductor and the strained contact, whose strain energy is the learned potential's, at the chemical potentials given, which are in the middle of any range that is left free, and against the pure element for any added atoms. That with no reservoir has each cell at the potentials that favour it least, of those that the two crystals allow. A relaxation has settled once its forces are under 0.12 eV/Å and the next step promises under 0.03 eV, or once they are under 0.35 eV/Å and two steps have gained under 0.03 eV.", "check_against_measurements": {"summary": "This method failed its comparison with measurements on such contacts. Against published electron barriers of 28 contacts on ZnO and β-Ga₂O₃, it was 0.57 eV off (root mean square), and 0.28 eV too low on average. The difference between two contacts was 0.75 eV off, which is worse than the 0.25 eV of predicting none, as it makes barriers vary with the metal far more than measured ones do. Compounds and interface energies are unchecked. That comparison came before the search was made to favour stoichiometric faces, and a rerun of most of its cases was still worse than predicting none. The calculated gaps of ZnO and β-Ga₂O₃ are only 2.50 and 4.19 eV, against a measured 3.35 (as quoted in Allen's thesis, University of Canterbury, 2008) and 4.88 (as quoted by Mock et al., Physical Review B 96, 245205, 2017), so hole barriers are probably too low. So these values are this method's, and aren't known to be a real contact's.", "properties": {}}, "notes": ["on this polar face the barrier is rough, as the potential's slope in the semiconductor's middle is followed in a straight line to the face", "every interface is clean and at 0 K; the search lets the outer 3 to 4 Å of each crystal mix, which for a reactive metal can take up most or all of the contact, as that may be only 11 Å thick", "the search is short and can miss the lowest arrangement, and the barriers have no image lowering or band bending", "the k-mesh is shifted to leave out the zone's centre, so states at a band's very edge aren't sampled; a negative barrier means that the Fermi level lies in the band, and its size is rough", "VASP supplied the band edges' small steps from the k-mesh to the true extrema, and the spin–orbit shift", "in choosing the cells, any more or less O than a stoichiometric face has was priced at whichever end of the semiconductor's range of chemical potentials favours it least", "the search could add or remove outer atoms, so the element that meets the contact needn't be the one that usually ends this face"], "caution": "Some of these results are doubtful; see the notes after them.", "electron_barrier_eV": 0.88, "hole_barrier_eV": 1.61, "hse06_band_gap_eV": 2.5, "interface_energy_J_per_m2": 1.79, "interface_energy_with_no_reservoir_J_per_m2": 2.73, "values_are": "means over the cells", "cells_without_a_result": 0, "barrier_standard_error_eV": 0.81, "barrier_standard_error_is": "from these cells' scatter", "chemical_potentials_against_the_elements_eV": {"Zn": -1.64, "O": -1.64, "Nb": -1.35, "Ir": -0.45}, "cells": [{"contact_face": "(100)", "contact_strains_percent": [1.7, -2.1], "area_angstrom2": 45.4, "formula": "Ir29Nb13O45Zn44", "electron_barrier_eV": 0.08, "hole_barrier_eV": 2.42, "interface_energy_J_per_m2": 1.62, "rough_electron_barrier_at_the_opposite_face_eV": -0.71, "k_mesh": [6, 4, 1], "largest_force_eV_per_angstrom": 0.113, "relaxation_settled": true, "thickest_mixed_layer_angstrom": 0.5, "contact_atoms": 42, "contact_atoms_over_3.6_angstrom_from_the_semiconductors": 24, "structure_from_the_learned_potential": {"lattice_angstrom": [[4.858, 2.805, 0.0], [-6.478, 5.61, 0.0], [0.961, -2.067, 37.56]], "species": ["Ir", "Ir", "Ir", "Ir", "Ir", "Ir", "Nb", "Ir", "Ir", "Ir", "Nb", "Nb", "Zn", "Zn", "Zn", "Zn", "O", "O", "Nb", "O", "O", "O", "Zn", "Zn", "Zn", "O", "O", "Zn", "O", "O", "Zn", "O", "Zn", "Zn", "Zn", "Zn", "Zn", "O", "O", "O", "O", "O", "Zn", "Zn", "Zn", "Zn", "Zn", "O", "O", "O", "O", "O", "Zn", "Zn", "Zn", "Zn", "Zn", "O", "O", "O", "O", "O", "Zn", "Zn", "Zn", "Zn", "Zn", "O", "O", "O", "O", "O", "Zn", "Zn", "Zn", "Zn", "Zn", "O", "O", "O", "O", "O", "Zn", "Zn", "Zn", "Zn", "Zn", "O", "O", "O", "O", "O", "Zn", "Zn", "Zn", "Zn", "Zn", "O", "O", "O", "Ir", "Nb", "Ir", "O", "O", "Nb", "Nb", "Ir", "Ir", "Ir", "Ir", "Ir", "Ir", "Nb", "Nb", "Nb", "Ir", "Ir", "Ir", "Ir", "Ir", "Ir", "Ir", "Ir", "Ir", "Nb", "Nb", "Nb", "Ir", "Ir", "Ir"], "cartesian_positions_angstrom": [[-2.107, 3.4, -15.278], [0.275, 4.765, -15.246], [-3.437, 5.731, -15.268], [-0.792, 1.033, -15.284], [1.638, 2.438, -15.276], [-1.064, 7.103, -15.258], [2.171, 4.326, -13.43], [-3.966, 3.858, -13.385], [-2.985, 7.616, -13.293], [-0.315, 2.871, -13.274], [-5.349, 6.154, -13.489], [-1.559, 5.318, -13.216], [1.577, 2.448, -11.391], [-3.716, 5.337, -11.288], [4.436, 3.139, -11.247], [0.555, 5.291, -11.264], [-1.521, 5.252, -11.177], [-5.075, 6.371, -10.287], [-1.428, 3.185, -10.87], [0.258, 3.628, -10.027], [-3.225, 3.655, -10.032], [3.318, 4.231, -10.039], [-3.243, 3.738, -8.085], [3.228, 3.786, -8.124], [0.057, 3.727, -8.05], [-3.292, 5.629, -7.562], [4.854, 2.825, -7.556], [1.584, 0.936, -8.328], [-0.002, 5.606, -7.491], [1.674, 2.758, -7.542], [-1.636, 6.542, -7.788], [-1.601, 2.848, -7.473], [-3.276, 5.613, -5.526], [-1.613, 2.812, -5.493], [0.013, 5.597, -5.463], [-0.003, 0.035, -5.524], [1.638, 2.788, -5.545], [1.61, 0.936, -4.918], [-3.238, 3.756, -4.923], [-1.633, 6.553, -4.963], [3.235, 3.743, -4.923], [0.025, 3.73, -4.922], [1.619, 0.935, -2.929], [-3.239, 3.74, -2.929], [-1.619, 6.545, -2.929], [3.239, 3.74, -2.929], [0.0, 3.74, -2.929], [-3.239, 5.61, -2.296], [-1.619, 2.805, -2.296], [0.0, 5.61, -2.296], [0.0, 0.0, -2.296], [1.619, 2.805, -2.296], [-3.239, 5.61, -0.316], [-1.619, 2.805, -0.316], [0.0, 5.61, -0.316], [0.0, 0.0, -0.316], [1.619, 2.805, -0.316], [1.619, 0.935, 0.316], [-3.239, 3.74, 0.316], [-1.619, 6.545, 0.316], [3.239, 3.74, 0.316], [0.0, 3.74, 0.316], [1.619, 0.935, 2.296], [-3.239, 3.74, 2.296], [-1.619, 6.545, 2.296], [3.239, 3.74, 2.296], [0.0, 3.74, 2.296], [-3.239, 5.61, 2.929], [-1.619, 2.805, 2.929], [0.0, 5.61, 2.929], [0.0, 0.0, 2.929], [1.619, 2.805, 2.929], [-3.238, 5.6, 4.899], [-1.632, 2.803, 4.894], [0.002, 5.586, 4.893], [0.008, 0.008, 4.902], [1.614, 2.812, 4.895], [1.633, 0.948, 5.534], [-3.25, 3.728, 5.56], [-1.608, 6.54, 5.51], [3.236, 3.743, 5.544], [-0.015, 3.722, 5.57], [-1.576, 6.539, 7.461], [3.244, 3.74, 7.501], [1.68, 0.994, 7.496], [-3.3, 3.717, 7.519], [-0.059, 3.676, 7.528], [-6.43, 5.628, 8.034], [-3.203, 5.612, 8.089], [1.612, 2.852, 8.192], [-0.021, 5.534, 8.198], [-1.691, 2.78, 8.246], [-6.263, 5.581, 9.968], [-2.942, 5.499, 10.025], [1.694, 3.141, 10.122], [-0.208, 5.34, 10.155], [-2.012, 2.818, 10.172], [-4.696, 4.529, 10.462], [3.332, 1.942, 10.484], [0.222, 1.8, 10.688], [-1.662, 4.53, 12.072], [-0.233, 2.599, 12.368], [1.868, 4.587, 12.381], [-1.384, 7.922, 12.471], [-3.824, 6.022, 12.464], [-4.467, 4.091, 12.454], [3.176, 2.261, 12.465], [-0.108, 5.028, 14.352], [-2.542, 3.614, 14.444], [1.303, 2.724, 14.455], [-1.182, 1.314, 14.495], [-1.433, 7.4, 14.513], [-3.852, 5.992, 14.545], [-4.4, 4.08, 16.35], [-0.64, 3.198, 16.384], [3.166, 2.25, 16.43], [-1.972, 5.537, 16.378], [1.774, 4.578, 16.4], [0.745, 0.865, 16.388], [-2.515, 3.647, 18.364], [1.252, 2.711, 18.365], [-1.432, 7.393, 18.37], [-3.863, 5.981, 18.371], [-0.095, 5.046, 18.365], [-1.166, 1.321, 18.357], [-4.393, 4.112, 20.288], [-0.633, 3.177, 20.268], [3.147, 2.254, 20.279], [-1.971, 5.521, 20.308], [1.796, 4.578, 20.322], [0.722, 0.838, 20.311]]}, "structure_relaxed_in_r2scan": {"lattice_angstrom": [[4.858, 2.805, 0.0], [-6.478, 5.61, 0.0], [0.942, -2.045, 37.523]], "species": ["Ir", "Ir", "Ir", "Ir", "Ir", "Ir", "Nb", "Ir", "Ir", "Ir", "Nb", "Nb", "Zn", "Zn", "Zn", "Zn", "O", "O", "Nb", "O", "O", "O", "Zn", "Zn", "Zn", "O", "O", "Zn", "O", "O", "Zn", "O", "Zn", "Zn", "Zn", "Zn", "Zn", "O", "O", "O", "O", "O", "Zn", "Zn", "Zn", "Zn", "Zn", "O", "O", "O", "O", "O", "Zn", "Zn", "Zn", "Zn", "Zn", "O", "O", "O", "O", "O", "Zn", "Zn", "Zn", "Zn", "Zn", "O", "O", "O", "O", "O", "Zn", "Zn", "Zn", "Zn", "Zn", "O", "O", "O", "O", "O", "Zn", "Zn", "Zn", "Zn", "Zn", "O", "O", "O", "O", "O", "Zn", "Zn", "Zn", "Zn", "Zn", "O", "O", "O", "Ir", "Nb", "Ir", "O", "O", "Nb", "Nb", "Ir", "Ir", "Ir", "Ir", "Ir", "Ir", "Nb", "Nb", "Nb", "Ir", "Ir", "Ir", "Ir", "Ir", "Ir", "Ir", "Ir", "Ir", "Nb", "Nb", "Nb", "Ir", "Ir", "Ir"], "cartesian_positions_angstrom": [[-2.097, 3.383, -15.246], [0.288, 4.754, -15.228], [-3.436, 5.717, -15.254], [-0.787, 1.027, -15.25], [1.651, 2.429, -15.243], [-1.053, 7.096, -15.236], [2.166, 4.305, -13.429], [-3.956, 3.846, -13.381], [-2.969, 7.594, -13.291], [-0.286, 2.868, -13.271], [-5.346, 6.123, -13.46], [-1.548, 5.323, -13.236], [1.591, 2.402, -11.395], [-3.697, 5.321, -11.284], [4.406, 3.075, -11.21], [0.545, 5.361, -11.241], [-1.515, 5.25, -11.184], [-5.088, 6.335, -10.286], [-1.388, 3.206, -10.912], [0.263, 3.632, -10.03], [-3.197, 3.658, -10.033], [3.284, 4.238, -10.087], [-3.237, 3.743, -8.103], [3.209, 3.801, -8.175], [0.051, 3.726, -8.063], [-3.297, 5.638, -7.561], [4.836, 2.836, -7.569], [1.578, 0.94, -8.344], [-0.008, 5.612, -7.497], [1.671, 2.761, -7.546], [-1.641, 6.552, -7.796], [-1.602, 2.846, -7.465], [-3.282, 5.613, -5.534], [-1.613, 2.813, -5.497], [0.012, 5.599, -5.476], [-0.009, 0.042, -5.544], [1.64, 2.789, -5.558], [1.605, 0.938, -4.911], [-3.239, 3.756, -4.914], [-1.636, 6.556, -4.96], [3.232, 3.743, -4.913], [0.027, 3.731, -4.915], [1.619, 0.935, -2.929], [-3.239, 3.74, -2.929], [-1.619, 6.545, -2.929], [3.239, 3.74, -2.929], [0.0, 3.74, -2.929], [-3.239, 5.61, -2.296], [-1.619, 2.805, -2.296], [0.0, 5.61, -2.296], [0.0, 0.0, -2.296], [1.619, 2.805, -2.296], [-3.239, 5.61, -0.316], [-1.619, 2.805, -0.316], [0.0, 5.61, -0.316], [0.0, 0.0, -0.316], [1.619, 2.805, -0.316], [1.619, 0.935, 0.316], [-3.239, 3.74, 0.316], [-1.619, 6.545, 0.316], [3.239, 3.74, 0.316], [0.0, 3.74, 0.316], [1.619, 0.935, 2.296], [-3.239, 3.74, 2.296], [-1.619, 6.545, 2.296], [3.239, 3.74, 2.296], [0.0, 3.74, 2.296], [-3.239, 5.61, 2.929], [-1.619, 2.805, 2.929], [0.0, 5.61, 2.929], [0.0, 0.0, 2.929], [1.619, 2.805, 2.929], [-3.234, 5.601, 4.908], [-1.628, 2.8, 4.899], [0.008, 5.582, 4.902], [0.014, 0.011, 4.912], [1.621, 2.811, 4.904], [1.638, 0.949, 5.536], [-3.243, 3.726, 5.55], [-1.602, 6.541, 5.5], [3.24, 3.742, 5.546], [-0.012, 3.716, 5.564], [-1.567, 6.542, 7.464], [3.249, 3.741, 7.519], [1.688, 0.987, 7.518], [-3.283, 3.72, 7.524], [-0.054, 3.666, 7.539], [-6.425, 5.626, 8.033], [-3.186, 5.61, 8.076], [1.619, 2.848, 8.191], [-0.01, 5.529, 8.161], [-1.685, 2.779, 8.261], [-6.259, 5.572, 9.983], [-2.919, 5.514, 10.037], [1.706, 3.133, 10.14], [-0.197, 5.34, 10.126], [-2.063, 2.814, 10.194], [-4.662, 4.529, 10.406], [3.334, 1.921, 10.477], [0.232, 1.788, 10.678], [-1.616, 4.542, 12.068], [-0.237, 2.605, 12.346], [1.859, 4.566, 12.391], [-1.389, 7.804, 12.448], [-3.901, 6.028, 12.47], [-4.437, 4.058, 12.401], [3.181, 2.228, 12.474], [-0.111, 5.047, 14.369], [-2.553, 3.632, 14.436], [1.271, 2.722, 14.456], [-1.173, 1.333, 14.459], [-1.438, 7.425, 14.527], [-3.882, 6.004, 14.552], [-4.408, 4.086, 16.311], [-0.647, 3.203, 16.371], [3.153, 2.264, 16.384], [-1.981, 5.547, 16.366], [1.766, 4.612, 16.392], [0.723, 0.878, 16.382], [-2.524, 3.658, 18.352], [1.246, 2.727, 18.358], [-1.453, 7.401, 18.363], [-3.867, 6.004, 18.358], [-0.099, 5.058, 18.354], [-1.173, 1.333, 18.352], [-4.409, 4.132, 20.274], [-0.641, 3.186, 20.255], [3.14, 2.26, 20.273], [-1.98, 5.525, 20.286], [1.787, 4.596, 20.304], [0.711, 0.852, 20.286]]}}, {"contact_face": "(111)", "contact_strains_percent": [1.7, 1.7], "area_angstrom2": 27.3, "formula": "Ir12Nb6O26Zn26", "electron_barrier_eV": 1.69, "hole_barrier_eV": 0.81, "interface_energy_J_per_m2": 1.95, "rough_electron_barrier_at_the_opposite_face_eV": -0.51, "k_mesh": [6, 6, 1], "largest_force_eV_per_angstrom": 0.144, "relaxation_settled": true, "thickest_mixed_layer_angstrom": 0.2, "contact_atoms": 18, "contact_atoms_over_3.6_angstrom_from_the_semiconductors": 8, "structure_from_the_learned_potential": {"lattice_angstrom": [[4.858, 2.805, 0.0], [-4.858, 2.805, 0.0], [1.927, -0.425, 34.291]], "species": ["Ir", "Nb", "Ir", "Ir", "Zn", "O", "Zn", "Nb", "O", "Zn", "O", "Zn", "O", "O", "Zn", "Zn", "Zn", "Zn", "O", "O", "O", "Zn", "Zn", "Zn", "O", "O", "O", "Zn", "Zn", "Zn", "O", "O", "O", "Zn", "Zn", "Zn", "O", "O", "O", "Zn", "Zn", "Zn", "O", "O", "O", "Zn", "Zn", "Zn", "O", "O", "O", "Zn", "Zn", "O", "O", "Nb", "O", "Zn", "Ir", "Ir", "Nb", "Ir", "Nb", "Ir", "Ir", "Ir", "Nb", "Ir", "Ir", "Ir"], "cartesian_positions_angstrom": [[-1.162, 2.087, -13.118], [1.272, 0.649, -13.203], [3.664, 2.13, -12.963], [1.268, 3.51, -13.017], [0.324, 4.774, -10.855], [1.572, 0.921, -10.205], [-1.202, 2.836, -10.717], [2.231, 2.627, -10.838], [-1.707, 1.115, -9.84], [-0.006, 3.758, -8.412], [1.563, 2.804, -7.541], [-1.611, 0.962, -7.869], [0.021, 5.566, -7.512], [-1.587, 2.883, -7.515], [1.601, 0.918, -8.094], [-1.609, 2.835, -5.516], [0.012, -0.018, -5.51], [1.594, 2.804, -5.534], [1.617, 0.94, -4.92], [-1.624, 0.94, -4.952], [0.005, 3.741, -4.9], [1.619, 0.935, -2.929], [-1.619, 0.935, -2.929], [0.0, 3.74, -2.929], [-1.619, 2.805, -2.296], [0.0, 0.0, -2.296], [1.619, 2.805, -2.296], [-1.619, 2.805, -0.316], [0.0, 0.0, -0.316], [1.619, 2.805, -0.316], [1.619, 0.935, 0.316], [-1.619, 0.935, 0.316], [0.0, 3.74, 0.316], [1.619, 0.935, 2.296], [-1.619, 0.935, 2.296], [0.0, 3.74, 2.296], [-1.619, 2.805, 2.929], [0.0, 0.0, 2.929], [1.619, 2.805, 2.929], [-1.629, 2.796, 4.925], [-0.001, 0.002, 4.921], [1.623, 2.797, 4.921], [1.614, 0.934, 5.529], [-1.62, 0.925, 5.525], [0.001, 3.738, 5.503], [-0.063, 3.7, 7.484], [-3.195, 3.71, 7.535], [-1.614, 0.976, 7.529], [-1.622, 2.794, 8.116], [-0.008, -0.0, 8.106], [1.619, 2.791, 8.103], [0.246, 5.228, 9.985], [1.424, 3.205, 9.976], [3.23, 2.92, 11.03], [0.79, 1.478, 11.036], [-0.738, 1.361, 12.194], [-1.629, 2.945, 12.411], [2.208, 1.875, 12.41], [3.186, 3.069, 14.51], [0.716, 1.645, 14.519], [-1.704, 3.063, 14.575], [0.735, 4.462, 14.584], [-0.043, 0.207, 16.644], [2.37, 1.634, 16.801], [-0.066, 3.033, 16.757], [-2.473, 1.63, 16.749], [1.52, 3.03, 19.072], [-0.886, 1.64, 18.986], [-3.298, 3.012, 19.005], [-0.878, 4.454, 19.01]]}, "structure_relaxed_in_r2scan": {"lattice_angstrom": [[4.858, 2.805, 0.0], [-4.858, 2.805, 0.0], [1.923, -0.346, 34.256]], "species": ["Ir", "Nb", "Ir", "Ir", "Zn", "O", "Zn", "Nb", "O", "Zn", "O", "Zn", "O", "O", "Zn", "Zn", "Zn", "Zn", "O", "O", "O", "Zn", "Zn", "Zn", "O", "O", "O", "Zn", "Zn", "Zn", "O", "O", "O", "Zn", "Zn", "Zn", "O", "O", "O", "Zn", "Zn", "Zn", "O", "O", "O", "Zn", "Zn", "Zn", "O", "O", "O", "Zn", "Zn", "O", "O", "Nb", "O", "Zn", "Ir", "Ir", "Nb", "Ir", "Nb", "Ir", "Ir", "Ir", "Nb", "Ir", "Ir", "Ir"], "cartesian_positions_angstrom": [[-1.182, 1.999, -13.105], [1.252, 0.588, -13.163], [3.701, 2.017, -12.964], [1.273, 3.441, -12.96], [0.454, 4.808, -10.789], [1.482, 0.981, -10.206], [-0.79, 2.716, -10.751], [2.388, 2.553, -10.843], [-1.653, 1.125, -9.858], [-0.055, 3.783, -8.382], [1.53, 2.826, -7.551], [-1.643, 0.985, -7.891], [-0.01, 5.589, -7.504], [-1.632, 2.899, -7.501], [1.57, 0.939, -8.121], [-1.628, 2.847, -5.514], [-0.005, -0.007, -5.515], [1.576, 2.815, -5.55], [1.599, 0.955, -4.915], [-1.643, 0.949, -4.948], [-0.011, 3.75, -4.896], [1.619, 0.935, -2.929], [-1.619, 0.935, -2.929], [0.0, 3.74, -2.929], [-1.619, 2.805, -2.296], [0.0, 0.0, -2.296], [1.619, 2.805, -2.296], [-1.619, 2.805, -0.316], [0.0, 0.0, -0.316], [1.619, 2.805, -0.316], [1.619, 0.935, 0.316], [-1.619, 0.935, 0.316], [0.0, 3.74, 0.316], [1.619, 0.935, 2.296], [-1.619, 0.935, 2.296], [0.0, 3.74, 2.296], [-1.619, 2.805, 2.929], [0.0, 0.0, 2.929], [1.619, 2.805, 2.929], [-1.622, 2.803, 4.92], [0.005, 0.009, 4.916], [1.63, 2.805, 4.917], [1.62, 0.94, 5.532], [-1.614, 0.932, 5.532], [0.007, 3.745, 5.506], [-0.048, 3.713, 7.48], [-3.176, 3.718, 7.53], [-1.604, 0.996, 7.529], [-1.606, 2.81, 8.124], [0.01, 0.01, 8.123], [1.632, 2.807, 8.11], [0.216, 5.262, 9.992], [1.428, 3.138, 9.983], [3.229, 2.911, 11.009], [0.785, 1.46, 11.015], [-0.741, 1.334, 12.228], [-1.627, 2.914, 12.404], [2.207, 1.85, 12.398], [3.155, 3.066, 14.513], [0.713, 1.669, 14.527], [-1.719, 3.057, 14.564], [0.712, 4.481, 14.586], [-0.068, 0.232, 16.629], [2.363, 1.647, 16.801], [-0.097, 3.045, 16.754], [-2.495, 1.648, 16.743], [1.534, 3.007, 19.069], [-0.895, 1.637, 18.979], [-3.315, 3.027, 18.994], [-0.879, 4.446, 18.994]]}}], "notes_on_the_results": {"notes": ["at electron barriers under 0.37 eV the Fermi level is inside r²SCAN's own conduction band, whose electrons may hold the barrier up", "at hole barriers under 0.90 eV the Fermi level is inside r²SCAN's own valence band, whose holes may hold the barrier up", "the search could add or remove atoms at the chemical potentials given, as if from a reservoir, and the interface energy includes what that gained; had the two crystals been their only source, with pure elements left over, the same cells would give 2.73 J/m², or less if those elements reacted in turn"]}, "run_times": ["structure search with the learned potential PET-MAD, 2 runs (70 to 131 atoms): 420 to 870 s each on 16 vCPUs (AMD EPYC).", "r²SCAN relaxation in our DFT code, 2 runs (70 to 131 atoms): 158 to 278 s each on 16 vCPUs (AMD EPYC).", "r²SCAN single point in our DFT code (131 atoms): 722 s on 16 vCPUs (AMD EPYC).", "r²SCAN single point in our DFT code (70 atoms): 68 s on 16 vCPUs (AMD EPYC)."]}